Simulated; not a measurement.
{"formula": "Rb2CuBr3", "space_group": "Pnma", "property": "surface energy and band edges", "of": {"face": "(0 1 3)", "termination": "Cu, with Rb at 0.29 Å beneath it as cut"}, "method": {"name": "r²SCAN+rVV10 on a slab, with HSE06 for the band edges that are marked so", "program": "dft", "known_error": "In our tests on ten faces, ionisation energies were on average 0.4 eV off in HSE06 and 0.8 in r²SCAN, and up to 1.1 and 1.7 too low (MgO), and seven faces' affinities 0.3 and 0.4 eV off on average, and up to 0.9 and 1.2; the surface energy is untested."}, "notes": ["The cut breaks 9.9 Rb–Br (3.38 to 3.48 Å) and 1.6 Cu–Br (2.52 Å) bonds per nm², for the two new faces together.", "The slab is bare and stoichiometric. A learned potential (PET-OMat) chose its cut and starting positions, from which r²SCAN+rVV10 relaxed it, with its middle held. A reconstruction may have been missed.", "The remaining notes are on the crystal's structure and ground state.", "r²SCAN+rVV10 puts Cu's and Ag's filled d levels too high, so such a compound's gap is typically 1 to 2 eV too narrow, and can close."], "values": {"surface_energy_J_per_m2": 0.21, "ionisation_energy_eV": 4.08, "electron_affinity_eV": 1.77, "ionisation_energy_hse06_eV": 5.12, "electron_affinity_hse06_eV": 1.46, "gap_at_face_eV": 2.32, "tensile_surface_stress_averaged_over_directions_N_per_m": 0.1, "outer_atoms_move_out_from_slab_middle_A": {"Cu": -0.6}}, "structure": {"cell": {"a": 12.979, "b": 4.334, "c": 13.535}, "sites": [["Rb", "4c", 0.0147, 0.25, 0.1749], ["Rb", "4c", 0.1745, 0.25, 0.5249], ["Cu", "4c", 0.2563, 0.25, 0.8103], ["Br", "4c", 0.1368, 0.25, 0.9502], ["Br", "4c", 0.2748, 0.25, 0.2203], ["Br", "4c", 0.4373, 0.25, 0.8625]], "relaxed_in": "r²SCAN+rVV10", "starting_structure": "a calculated one from the Materials Project", "slab": {"atoms": 144, "thickness_A": 18.8, "surface_cell": {"a": 12.98, "b": 18.77, "gamma": 90.0}}}, "ground_state": {"method": "r²SCAN+rVV10", "program": "dft", "energy_above_hull_meV_per_atom": 0, "magnetic_order": "none"}, "notes_on_the_results": {"notes": ["Another cut of this face gives 0.3 J/m²."]}, "run_times": {"this_property": ["The learned potential PET-OMat, first guess at the structure, which DFT may not use (24 atoms): 11 s on 4 vCPUs (AMD EPYC).", "The learned potential PET-OMat, screening and relaxations of candidate slabs, 3 runs (at most 128 atoms): from 37 s (1 face) to 8.8 min (14 faces) on 16 vCPUs, summing to 10 min.", "r²SCAN+rVV10 relaxation in a fixed cell, 8 runs (cell with vacuum): from 16 s (24 atoms, 8 k-points, 4 steps) to 2.0 min (144 atoms, 2 k-points, 5 steps) on 16 vCPUs, summing to 8.3 min.", "r²SCAN+rVV10 single point, 11 runs: from 10 s (24 atoms, 10 k-points, cell with vacuum) to 2.3 min (144 atoms, 4 k-points, cell with vacuum) on 16 vCPUs (AMD EPYC), summing to 9.4 min.", "r²SCAN+rVV10 single point, 4 runs (24 atoms): from 13 s (3 k-points, cell with vacuum) to 24 s (20 k-points) on 4 vCPUs (AMD EPYC), summing to 75 s.", "r²SCAN+rVV10 single point with band energies, 4 runs (cell with vacuum): from 43 s (48 atoms, 10 k-points, bands at 21 k-points) to 7.7 min (144 atoms, 4 k-points, bands at 9 k-points) on 16 vCPUs (AMD EPYC), summing to 15 min.", "r²SCAN+rVV10 single point with band energies (24 atoms, 12 k-points, bands at 1 k-point): 18 s on 4 vCPUs (AMD EPYC).", "HSE06 single point (24 atoms, 12 k-points): 26 s on 32 vCPUs (AMD EPYC).", "HSE06 single point, 4 runs (cell with vacuum): from 20 s (24 atoms, 3 k-points) to 2.3 min (96 atoms, 1 k-point) on 16 vCPUs (AMD EPYC), summing to 4.4 min.", "Together these used 13 vCPU-hours.", "These runs were for 4 cuts of its faces together."]}}